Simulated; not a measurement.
{"formula": "La3PdAg3", "space_group": "Imm2", "property": "orbital make-up of the electronic states", "method": {"name": "r²SCAN, with Löwdin's projections of the states", "program": "our DFT code", "known_error": "In our tests on 61 crystals, our DFT code and VASP agreed within 0.05 eV on a centre and 1 point on a share nine times in ten, but another choice of orbitals often changes a share by 10 to 60% of itself, and typically moves a centre by 0.1 eV, or by 0.3 for an early metal's d and 0.7 for a metal's p."}, "notes": ["Our DFT code projects the states on free atoms' orbitals, made orthogonal by Löwdin's method, and our own script averages over energy, so counts and shares are approximate.", "A shell's centre is the mean energy of the middle 80% of its filled states, over all its element's atoms, and its marks are the means around their 10% and 90% points. Its count includes its share of the bonds, so a formally empty shell has one too.", "Energies are from the Fermi level, and states are counted down to −12 eV, or −17 for La 5d. A shell may have gaps between its marks, so its centre is a mean and needn't be a level. Weight in a distant band can pull a mark far out, and the centre too.", "Densities of states are of both spins, and are converged to about 5%, except beside narrow peaks and in dips. Those at the Fermi level are averaged over about 0.1 eV, so beside a steep edge they take in its tail.", "The rest of the states lies in shells that aren't named, such as most elements' outer s, or in no orbital, as between the atoms. Most metals' empty p shells aren't projected on, so their neighbours' counts and shares take in part of that weight.", "The d shell of La is wide enough to take in part of the neighbours' states, so its weight in the filled states and at the Fermi level can be too high.", "The f shell of La is empty in the free atom, so its count is mixed in from other states, and its weight in the filled states and at the Fermi level depends much on the projection."], "values": {"filled_shells": {"La 5d": {"electrons_per_atom": 2.2, "centre_eV": -1.81, "lower_mark_eV": -4.9, "upper_mark_eV": -0.2}, "La 4f": {"electrons_per_atom": 0.1, "centre_eV": -1.95, "lower_mark_eV": -5.3, "upper_mark_eV": -0.1}, "Pd 4d": {"electrons_per_atom": 9.3, "centre_eV": -3.16, "lower_mark_eV": -4.5, "upper_mark_eV": -2.4}, "Ag 4d": {"electrons_per_atom": 9.7, "centre_eV": -5.2, "lower_mark_eV": -5.7, "upper_mark_eV": -4.3}}, "states_at_the_fermi_level_per_eV_per_atom": 0.85, "mean_states_per_eV_per_atom_in_ranges_from_the_fermi_level": {"−1.5 to 0 eV": 0.54, "−0.3 to 0 eV": 0.77, "0 to 0.3 eV": 0.89, "0 to 1.5 eV": 1.17}, "shares_at_the_fermi_level_percent": {"La 5d": 68, "La 4f": 6, "Ag 4d": 3, "Pd 4d": 2, "the rest": 22}, "states_at_the_fermi_level_per_eV_per_atom_of_its_element": {"La 5d": 1.34, "La 4f": 0.12, "Pd 4d": 0.11, "Ag 4d": 0.05}}, "structure": {"cell": {"a": 3.918, "b": 4.766, "c": 20.053}, "sites": [["La", "2a", 0, 0, 0], ["La", "2a", 0, 0, 0.3633], ["La", "2b", 0, 0.5, 0.1705], ["Pd", "2b", 0, 0.5, 0.6078], ["Ag", "2a", 0, 0, 0.5332], ["Ag", "2a", 0, 0, 0.8193], ["Ag", "2b", 0, 0.5, 0.7414]], "relaxed_in": "r²SCAN", "starting_structure": "a calculated one from the Alexandria database"}, "ground_state": {"method": "r²SCAN", "program": "our DFT code", "energy_above_hull_meV_per_atom": 46, "magnetic_order": "none"}, "notes_on_the_results": {"notes": ["Within 1.5 eV of the Fermi level the density of states, per eV and atom and averaged over about 0.1 eV, is highest (1.95) at the upper end of that range. Within 1.5 eV of the Fermi level it is lowest (0.26) at the lower end of that range."]}, "run_times": {"this_property": ["Our DFT code, r²SCAN single point with density of states (7 atoms, 9×9×9 k-mesh, 17×17×17 k-mesh for the density of states): 3.0 min on 16 vCPUs (Intel Xeon)."]}}